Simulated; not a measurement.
{"property": "binding energies and charge levels of a defect pair", "host": "rutile SnO₂", "formula": "SnO2", "space_group": "P4_2/mnm", "defect": "F on a site of O next to a vacancy of O", "symbol": "F_O–v_O", "method": "The defects' values and the gaps are calculated by DFT, and not measured. The main ones are the hybrid HSE06's, with PBE0's and r²SCAN's beside them where those were obtained. The program is the DFT code, a plane-wave PAW code, at 420 eV, with one mean-value k-point in each supercell. In every functional the cell is held at r²SCAN's lattice, and the host's sites and the distances between them are r²SCAN's. At each charge r²SCAN relaxed many starts in the small cell (sites, bonds made or broken, spins and random moves), and the best of those in the main cell. HSE06 then relaxed the best few at the charges that might be stable, with further starts where a carrier might settle on one atom. PBE0, whose gap is wider, relaxed HSE06's lowest states again. Charged cells have Kumagai and Oba's correction (Phys. Rev. B 89, 195205), by our own code, with the static permittivity. Band edges are the perfect crystal's in the same functional, a hybrid's from a coarse mesh plus r²SCAN's change to a fine one, and they aren't shifted to the measured gap. As a check of the size, r²SCAN's lowest structures were relaxed again in the large cell. There is no spin–orbit coupling, dispersion term or vibrational energy. Each run's spin is collinear and fixed. Open shells with no net spin were tried only on dangling bonds in a covalent crystal, or where some moments had turned over by themselves. Holes on separate anions were mostly tried only with parallel spins, so their net spin is undecided.", "known_error": "Against 60 measured levels of pairs, most of them in Si and none a deep one in an oxide, this method's HSE06 missed by 0.09 eV on average and by at most 0.42, so close levels or spins may be in the wrong order, and 14 of the 60 came out metastable or at or beyond a band's edge. Against 18 measured binding energies HSE06 missed by 0.21 eV on average and by at most 0.74, nearly always binding too strongly. Other functionals' values weren't checked against measurements. Levels in wide-gap oxides and nitrides are probably less sure, since they move with the share of exact exchange. The large cell moved about 95% of r²SCAN's levels and bindings by 0.09 eV or less, though it tends to move a layered host's further. Searching 61 defects again, with three times the random moves, found a lower state in HSE06 for 5 of them, by 0.2 to 0.5 eV, and at 7 of 183 stable charges.", "definitions": "The two parts are nearest neighbours of their kinds of site, and an interstitial lies beside its partner or on an atom beside it. A binding energy is the separate parts' energy less the pair's, so it's positive where they attract. At a fixed charge the parts share it in the cheapest way that their counted states allow, which may leave a hole (h⁺) or an electron (e⁻) to the crystal. At a given Fermi level each has its own stable charge, and electrons come and go at that level. A neutral defect is the lowest of its neutral state and its charged ones with their carriers given to the crystal, at the band's edge or self-trapped. Each charge has the lowest sites, shape and spin that were found for it, so a level may join states on unlike sites. Levels are thermodynamic. Stable charges, structures and unlabelled values are HSE06's. A level at or just beyond an edge is of a localised state, and may lie inside the real gap, above all where HSE06's is too narrow. Another functional's values are for the same charges, from its own valence band, and may lie outside its own gap. They're left out where no such state was obtained in it, or its lowest isn't counted. A state isn't counted if a carrier has over 30% of its weight spread on the far half of the atoms, so shallow, hydrogen-like levels are missing, and such a donor or acceptor shows as charged across the gap. Nor is one in which the host breaks down at an extreme charge, by joining its anions with more holes than the parts bring or by further atoms leaving their sites, though most that have a milder charge's shape do count, as do most pairs with v_O at +2. Such states weren't searched in full. A state's energy is its cell's less the perfect cell's, with its electrons exchanged at the valence band's top and no reservoir for its atoms. Its nearest atoms are in Å from its middle. An atom's moment is the spin in its share of the cell, which can be a neighbour's dangling bond's. A small v is a vacancy.", "notes_with_values_in_HSE06_unless_they_name_another_method": [], "band_gap_eV": {"HSE06": 2.84, "PBE0": 3.55, "r2SCAN": 1.77}, "binding_energies": {"at_fixed_charge": [{"reaction": "F_O(+1) + v_O(+2) → F_O–v_O(+3)", "binding_eV": {"HSE06": -0.55, "PBE0": -0.55, "r2SCAN": -0.54, "r2SCAN_in_the_large_cell": -0.52}}, {"reaction": "F_O(+1) + v_O(0) → F_O–v_O(+1)", "binding_eV": {"HSE06": 0.36, "PBE0": 0.37, "r2SCAN": 0.31, "r2SCAN_in_the_large_cell": 0.3}}], "by_fermi_level_in_HSE06": [{"fermi_level": "the valence band's top", "reaction": "F_O(+1) + v_O(+2) → F_O–v_O(+3)", "binding_eV": {"HSE06": -0.55}}, {"fermi_level": "mid-gap", "reaction": "F_O(+1) + v_O(+2) → F_O–v_O(+3)", "binding_eV": {"HSE06": -0.55}}, {"fermi_level": "the conduction band's bottom", "reaction": "F_O(+1) + v_O(0) → F_O–v_O(+1)", "binding_eV": {"HSE06": 0.36}}], "between_neutral_defects_in_HSE06": {"binding_eV": {"HSE06": 0.36}, "with_their_carriers_in_the_crystal": ["F_O–v_O(+1)", "F_O(+1)"]}, "further_apart_in_r2SCAN": {"charge": 3, "about": "Some pairings beyond nearest neighbours, on the nearest pair's kinds of site, each relaxed once at its spin, with no search. A negative energy means that it's bound more strongly.", "pairings": [{"sites_apart_Å": 4.12, "energy_above_the_nearest_pair_eV": {"r2SCAN": 0.35}}, {"sites_apart_Å": 4.13, "energy_above_the_nearest_pair_eV": {"r2SCAN": 0.47}}, {"sites_apart_Å": 4.71, "energy_above_the_nearest_pair_eV": {"r2SCAN": -0.02}}, {"sites_apart_Å": 4.71, "energy_above_the_nearest_pair_eV": {"r2SCAN": 0.0}}, {"sites_apart_Å": 4.76, "energy_above_the_nearest_pair_eV": {"r2SCAN": -0.12}}, {"sites_apart_Å": 4.76, "energy_above_the_nearest_pair_eV": {"r2SCAN": -0.06}}, {"sites_apart_Å": 4.76, "energy_above_the_nearest_pair_eV": {"r2SCAN": 0.0}}]}}, "stable_charges_in_HSE06": [3, 1], "charge_transition_levels": [{"transition": "(+3/+1)", "above_valence_band_eV": {"HSE06": 1.98, "PBE0": 2.37, "r2SCAN": 1.04, "r2SCAN_in_the_large_cell": 1.04}, "below_conduction_band_in_HSE06_eV": 0.86}], "levels_of_metastable_charges_between": [{"transition": "(+3/+2)", "above_valence_band_eV": {"HSE06": 2.12, "r2SCAN": 1.12}, "below_conduction_band_in_HSE06_eV": 0.72}, {"transition": "(+2/+1)", "above_valence_band_eV": {"HSE06": 1.84, "r2SCAN": 0.96}, "below_conduction_band_in_HSE06_eV": 1.0}], "parts_alone": {"F_O": {"stable_charges_in_HSE06": [1], "charge_transition_levels": []}, "v_O": {"stable_charges_in_HSE06": [2, 1, 0], "charge_transition_levels": [{"transition": "(+2/+1)", "above_valence_band_eV": {"HSE06": 2.41, "PBE0": 2.81, "r2SCAN": 1.4, "r2SCAN_in_the_large_cell": 1.39}, "below_conduction_band_in_HSE06_eV": 0.43}, {"transition": "(+1/0)", "above_valence_band_eV": {"HSE06": 2.47, "PBE0": 2.86, "r2SCAN": 1.52, "r2SCAN_in_the_large_cell": 1.51}, "below_conduction_band_in_HSE06_eV": 0.37}]}}, "states": [{"method": "HSE06", "charge": 3, "stable_for_fermi_levels_eV": [0.0, 1.98], "net_spin_μB": 0, "structure": "One F lies on a 3-fold site of O, with 3 Sn at 2.18 to 2.20 Å and 1 O at 2.59 Å. A 3-fold site of O is empty, 3.45 Å from the F.", "energy_eV": {"HSE06": 320.866}, "of_which_Kumagai_Oba_correction_eV": 1.129, "nearest_atoms": ["F -0.94 1.45 0.00", "Sn -2.48 -0.11 0.00", "Sn 0.07 2.46 1.67", "Sn 0.07 2.46 -1.67", "Sn -0.10 -2.49 1.75", "Sn -0.10 -2.49 -1.75", "Sn 2.59 0.22 0.00", "O -0.81 -3.18 0.00", "O 0.92 3.25 0.00", "O 3.23 -0.93 -1.54", "O 3.23 -0.93 1.54", "O 1.40 0.88 -1.53", "O 1.40 0.88 1.53", "O -1.36 -0.90 -1.55", "O -1.36 -0.90 1.55", "O 1.49 -3.74 1.58", "O 1.49 -3.74 -1.58", "O -3.25 0.92 1.58", "O -3.25 0.92 -1.58"], "next_state_found": {"method": "HSE06", "higher_by_eV": {"HSE06": 0.1}, "net_spin_μB": 0, "structure": "One F lies on a 3-fold site of O, with 3 Sn at 2.19 to 2.27 Å and 3 O at 2.65 to 2.79 Å. A 3-fold site of O is empty, 3.19 Å from the F."}}, {"method": "HSE06", "charge": 2, "stable_for_fermi_levels_eV": null, "net_spin_μB": 1, "structure": "One F lies on a 3-fold site of O, with 3 Sn at 2.18 to 2.25 Å and 1 O at 2.63 Å. A 3-fold site of O is empty, 3.24 Å from the F. Its largest moments, in μB, are 0.25 on Sn and 0.12 on Sn.", "energy_eV": {"HSE06": 322.985}, "of_which_Kumagai_Oba_correction_eV": 0.495}, {"method": "HSE06", "charge": 1, "stable_for_fermi_levels_eV": [1.98, 2.84], "net_spin_μB": 0, "structure": "One F lies on a 3-fold site of O, with 3 Sn at 2.07 to 2.28 Å. A 3-fold site of O is empty, 2.80 Å from the F.", "energy_eV": {"HSE06": 324.829}, "of_which_Kumagai_Oba_correction_eV": 0.106, "nearest_atoms": ["F -0.99 -0.99 0.00", "Sn 0.17 0.18 1.57", "Sn 0.17 0.17 -1.57", "Sn -2.46 -2.45 0.00", "Sn 2.58 2.58 0.00", "O -1.42 -3.25 -1.58", "O -1.42 -3.25 1.58", "O -3.26 -1.41 -1.58", "O -3.26 -1.41 1.58", "O 3.31 1.50 -1.56", "O 1.49 3.32 -1.56", "O 1.49 3.32 1.56", "O 3.32 1.50 1.56"], "next_state_found": {"method": "HSE06", "higher_by_eV": {"HSE06": 0.2}, "net_spin_μB": 0, "structure": "One F lies on a 3-fold site of O, with 3 Sn at 2.14 to 2.32 Å and 1 O at 2.60 Å. A 3-fold site of O is empty, 3.29 Å from the F."}}], "search": {"charges_tried": [-1, 0, 1, 2, 3], "r2SCAN_relaxations_in_the_small_cell": 286, "r2SCAN_relaxations_in_the_main_cell": 31, "HSE06_relaxations": 9}, "host_crystal": {"lattice": "relaxed in r²SCAN", "primitive_cell_Å": ["0.0000 0.0000 3.2003", "4.7600 0.0000 0.0000", "0.0000 4.7600 0.0000"], "atoms_Å": ["Sn 0.0000 0.0000 0.0000", "Sn 2.3800 2.3800 1.6002", "O 1.4560 1.4560 0.0000", "O 3.3040 3.3040 0.0000", "O 0.9240 3.8361 1.6002", "O 3.8361 0.9240 1.6002"], "static_permittivity_in_r2SCAN_xx_yy_zz": [11.9, 11.9, 9.6], "supercells": {"small": {"atoms": 72, "nearest_image_Å": 9.6}, "main": {"atoms": 120, "nearest_image_Å": 12.4, "matrix": [[-2, 2, -1], [2, -1, -2], [-2, -2, 1]], "k_point": [0.188, -0.23, 0.25]}, "large": {"atoms": 288, "nearest_image_Å": 16.5}}}, "run_times": ["search of many r²SCAN relaxations, four at a time, in the small cell, 10 runs (71 to 72 atoms): 299 to 1,100 s each on 16 vCPUs (AMD EPYC).", "r²SCAN relaxation, in the main cell, 40 runs: 38 to 149 s each on 8 vCPUs (AMD EPYC, Intel Xeon).", "HSE06 band edges, in the primitive cell (6 atoms): 9 s on 32 vCPUs (AMD EPYC).", "r²SCAN band edges, in the primitive cell, 2 runs (6 atoms): 8 s each on 32 vCPUs (AMD EPYC).", "HSE06 relaxation, in the main cell, 10 runs: 5 to 9 s each on one H100.", "r²SCAN relaxation, in the large cell, 3 runs: 4 to 7 s each on one H100.", "PBE0 relaxation, in the main cell, 3 runs: 5 to 6 s each on one H100.", "PBE0 band edges, in the primitive cell (6 atoms): 8 s on 32 vCPUs (AMD EPYC)."]}